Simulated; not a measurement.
{"formula": "Ca2Mn2P2N", "space_group": "C2/m", "property": "band gap", "method": {"name": "HSE06, without phonons or spin–orbit coupling", "program": "dft", "known_error": "In our tests HSE06 left no gap in two magnets that are measured to have one of about 1 eV or more."}, "notes": ["The calculation keeps the crystal's symmetry, so it could miss a gap that needs orbitals or charges to order, or atoms to pair.", "The remaining notes are on the crystal's structure and ground state.", "r²SCAN can give a metal moments that are too large, or that the real one lacks, and can choose the wrong order."], "structure": {"cell": {"a": 11.192, "b": 3.704, "c": 6.81, "beta": 122.34}, "sites": [["Ca", "4i", 0.4434, 0, 0.7042], ["Mn", "4i", 0.1859, 0, 0.0707], ["P", "4i", 0.1802, 0, 0.7128], ["N", "2a", 0, 0, 0]], "relaxed_in": "r²SCAN", "starting_structure": "a guess, made by putting other elements into a known structure and scaling its cell"}, "values": {"band_gap_eV": 0.0}, "ground_state": {"method": "r²SCAN", "program": "dft", "energy_above_hull_meV_per_atom": 3, "band_gap_eV": 0.0, "magnetic_order": "antiferromagnetic"}, "run_times": {"this_property": ["HSE06 single point with band energies (14 atoms, 100 k-points, bands at 8 k-points, spin-polarised): 77 s on 16 vCPUs (AMD EPYC).", "PBEsol+U single point, 2 runs (14 atoms, 15 k-points, spin-polarised): 6 to 9 s each on 4 vCPUs (AMD EPYC).", "PBEsol+U search for the lowest filling of the orbitals (14 atoms, 15 k-points, spin-polarised, light settings): 8 s on 4 vCPUs (AMD EPYC).", "HSE06 single point (14 atoms, 100 k-points, spin-polarised): 36 s on 16 vCPUs (AMD EPYC).", "Together these used 32 vCPU-minutes."]}}